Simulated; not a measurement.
{"formula": "FeSe3O9", "space_group": "Cc", "property": "band gap", "method": {"name": "HSE06, without phonons or spin–orbit coupling", "program": "dft", "known_error": "In our tests on 44 magnetic insulators of 3d metals, HSE06 missed the measured gap, mostly an edge of absorption, by 0.7 eV on average, and was usually too wide."}, "notes": ["The remaining notes are on the crystal's structure and ground state.", "r²SCAN+U can choose the wrong magnetic order, or give one to a crystal that really has none."], "caution": "The crystal's structure or ground state is in some doubt; see the notes after the results.", "structure": {"cell": {"a": 14.088, "b": 6.277, "c": 10.263, "beta": 120.01}, "sites": [["Fe", "4a", 0, 0.2399, 0], ["Se", "4a", 0.107, 0.1056, 0.773], ["Se", "4a", 0.2435, 0.4863, 0.739], ["Se", "4a", 0.3907, 0.0489, 0.711], ["O", "4a", 0.0058, 0.1509, 0.8046], ["O", "4a", 0.0612, 0.0545, 0.5959], ["O", "4a", 0.1545, 0.3798, 0.7957], ["O", "4a", 0.1712, 0.3387, 0.1114], ["O", "4a", 0.2086, 0.0331, 0.3912], ["O", "4a", 0.273, 0.287, 0.6586], ["O", "4a", 0.3431, 0.4205, 0.3931], ["O", "4a", 0.4446, 0.0298, 0.8948], ["O", "4a", 0.4781, 0.1855, 0.684]], "relaxed_in": "r²SCAN+U (U = 2.5 eV on Fe)", "starting_structure": "a calculated one from the Alexandria database"}, "values": {"band_gap_eV": 2.11, "gap_type": "direct", "valence_top_at": "Γ", "conduction_bottom_at": "Γ", "least_direct_gap_eV": 2.11, "sizes_of_the_largest_moments_within_atomic_spheres_μB": {"Fe": 3.47}}, "ground_state": {"method": "r²SCAN+U", "program": "dft", "energy_above_hull_meV_per_atom": 125, "band_gap_eV": 1.54, "magnetic_order": "antiferromagnetic"}, "notes_on_the_results": {"notes": ["The remaining notes are on the crystal's structure and ground state.", "Another structure of this formula, one from the Materials Project in space group P2_1/c, lies 69 meV per atom below the crystal."]}, "run_times": {"this_property": ["HSE06 single point with band energies (26 atoms, 24 k-points, bands at 3 k-points, spin-polarised): 2.8 min on 16 vCPUs (AMD EPYC)."]}}